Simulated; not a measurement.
{"formula": "FrMnMo2O8", "space_group": "C2/m", "property": "magnetic ordering temperature, exchange couplings and magnons", "method": {"name": "r²SCAN+U (U = 1.7 eV on Mn and 2.7 eV on Mo) fit to collinear orders' energies, with a classical Monte Carlo", "program": "The DFT code and UppASD 6.0.2", "known_error": "On oxides and fluorides with a U it was mostly too low, and came within a quarter of the measured ordering temperature for 7 of 9 in our first test but only 1 of 11 in a second, where it gave 0.1 to 2 times the measured one, and it was far too high for a ferromagnetic iodide."}, "notes": ["These values belong to the calculated collinear order, which may well not be the real one, and another order would have others.", "The couplings are from the energies of collinear orders, with the relaxed crystal held. 10 runs were made, in cells of up to 24 atoms. The k-meshes have 24 points.", "The Curie–Weiss temperature is much rougher than an ordering temperature, and can have the wrong sign where couplings compete.", "A coupling's neighbours are the number of such pairs that an atom of its first site has, on average.", "With the same couplings, quantum spins S would have mean-field and Curie–Weiss temperatures (S + 1)/S times as large as these classical ones.", "With a U the couplings and magnons may still be too strong. Classical spins order too low, which can hide that in the temperature.", "The values leave out spin–orbit coupling.", "The remaining notes are on the crystal's structure and ground state.", "Nearly all the compounds of Fr from which the hull is built are copies of like elements' compounds, so a missing competing phase is likelier than usual.", "In our tests on oxides, the gap in r²SCAN with a U missed measured ones by 0.5 eV on average, and was about as often too wide as too narrow.", "r²SCAN+U can choose the wrong magnetic order, or give one to a crystal that really has none."], "caution": "Some of these results are doubtful; see the notes after them.", "structure": {"cell": {"a": 9.719, "b": 5.662, "c": 8.607, "beta": 91}, "sites": [["Fr", "2a", 0, 0, 0], ["Mn", "2c", 0, 0, 0.5], ["Mo", "4i", 0.3639, 0, 0.686], ["O", "4i", 0.2161, 0, 0.5698], ["O", "4i", 0.3212, 0, 0.88], ["O", "8j", 0.0343, 0.2388, 0.3471]], "relaxed_in": "r²SCAN+U (U = 1.7 eV on Mn and 2.7 eV on Mo)", "starting_structure": "a guess, made by putting other elements into another crystal's structure, with its cell estimated from like compounds, by learned potentials and a fit to DFT's volumes"}, "values": {"neel_temperature_K": null, "mean_field_temperature_K": 14, "curie_weiss_temperature_K": -11, "model_keeps_the_order": null, "magnon_bandwidth_meV": null, "mean_spins_with_what_they_induce_μB": {"Mn": 4.0}, "chief_couplings": [{"pair": "Mn–Mn", "distance_Å": 5.62, "neighbours": 4, "spins": "half opposed", "J_meV": 0.16}, {"pair": "Mn–Mn", "distance_Å": 5.66, "neighbours": 2, "spins": "opposed", "J_meV": -1.79}]}, "ground_state": {"method": "r²SCAN+U", "program": "dft", "energy_above_hull_meV_per_atom": 3, "magnetic_order": "antiferromagnetic"}, "notes_on_the_results": {"notes": ["They are fitted to E = −Σ J e·e over pairs of unit vectors, so a positive J favours parallel spins. There are 3 couplings, out to 8.6 Å, which take in those of longer bonds. Of the couplings, 1 is too small to tell from none, and taken as none. The fit misses the energies by 0.00 meV per spin, where those energies span 3.9 meV per spin.", "All of one atom's couplings add up to: Mn +3.58 meV. In such a sum each counts as positive where it favours this order. In the model, parallel spins lie 3.3 meV per spin above this order, with the structure held.", "Cooled in UppASD, the model ends in a spiral or canted state, 0.01 meV per spin below this order. That gain is 0.4% of the cooled state's energy. In that state the Mn–Mn pairs at 5.62 Å that are opposed in this order have a mean cosine of −0.09, and the Mn–Mn pairs at 5.62 Å that are parallel in this order have a mean cosine of +0.17. The gain is under twice what the fit misses its own energies by, so it doesn't show which state is really lower.", "In a classical Monte Carlo (UppASD) the cooled state orders at 0.78 K, against 14 K in mean field. Since that state isn't the collinear order that was calculated, only the mean-field figure, which is nearly the same for both, is given as a value. In two directions or three the order has next to no stiffness against a slow twist, since its couplings are weak there, or cancel. The Monte Carlo's figure then rests on what little holds the order together, and on the shape of the sample that was simulated, so it isn't given as a value. Whether and where the real crystal orders would also depend on quantum fluctuations and on the anisotropy, which is left out."]}, "run_times": {"this_property": ["r²SCAN+U single point, 10 runs (24 atoms, 24 k-points, spin-polarised): 30 to 48 s each on 16 vCPUs (Intel Xeon), summing to 6.3 min.", "UppASD, classical Heisenberg Monte Carlo temperature scan with the model's ground state and spin waves (2 spins and 6 couplings per cell, supercells of some thousands of spins): 25 s on 16 vCPUs (Intel Xeon).", "Together these used 1.8 vCPU-hours."]}}